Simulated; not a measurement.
{"formula": "Hf3Ni4Bi2Sb2", "space_group": "I-42m", "property": "effective masses", "method": {"name": "r²SCAN without spin–orbit coupling or phonons, as the bare bands' conductivity masses, averaged over each edge's carriers at 300 K", "program": "The DFT code and BoltzTraP2 26.3.1", "known_error": "We have no test on the edges of a gap that may lie between d levels, whose masses depend strongly on the functional."}, "notes": ["A carrier's mass is the harmonic mean over directions.", "The distance to the next band is the least at one k-point, among the states within 0.1 eV of the edge.", "Spin–orbit coupling on its heavy atoms can change the masses markedly.", "Coordinates of k are in the reciprocal axes of the conventional cell."], "caution": "The crystal's structure or ground state is in some doubt; see the notes after the results.", "structure": {"cell": {"a": 6.129, "c": 11.95}, "sites": [["Hf", "2a", 0, 0, 0], ["Hf", "4d", 0, 0.5, 0.25], ["Ni", "8i", 0.2359, 0.2359, 0.1261], ["Bi", "4e", 0, 0, 0.2689], ["Sb", "4c", 0, 0.5, 0]], "relaxed_in": "r²SCAN", "starting_structure": "a calculated one from the Open Quantum Materials Database"}, "values": {"electron_mass_mₑ": 0.72, "electron_masses_by_direction_mₑ": {"in the ab plane": 1.1, "along c": 0.42}, "electron_density_of_states_mass_mₑ": 1.8, "effective_density_of_conduction_states_at_300_K_per_cm3": 6.3e+19, "conduction_bottom_at": "near k = (0.08, 0, 1)", "distance_to_the_next_conduction_band_eV": 0.0, "hole_mass_mₑ": 0.89, "hole_density_of_states_mass_mₑ": 2.1, "effective_density_of_valence_states_at_300_K_per_cm3": 7.4e+19, "valence_top_at": "Γ", "distance_to_the_next_valence_band_eV": 0.0}, "ground_state": {"method": "r²SCAN", "program": "dft", "energy_above_hull_meV_per_atom": 11, "magnetic_order": "none"}, "notes_on_the_results": {"notes": ["The remaining notes are on the crystal's structure and ground state.", "Without spin–orbit coupling, a narrow gap in r²SCAN of a compound of Sb, Te, Hg or Tl can be too wide as well as too narrow."]}, "run_times": {"this_property": ["r²SCAN single point with band energies, 2 runs (11 atoms, 5×5×5 k-mesh): 16 s (bands at 1 k-point) and 28 s (bands at 30 k-points) on 4 vCPUs (AMD EPYC).", "r²SCAN single point with band energies, 5 runs (11 atoms, 5×5×5 k-mesh): from 28 s (bands at 240 k-points) to 49 s (bands at 320 k-points) on 16 vCPUs (AMD EPYC), summing to 3.0 min.", "BoltzTraP2, band interpolation and Boltzmann transport (11 atoms, 7 bands, 678 irreducible k-points): 15 s on 4 vCPUs (AMD EPYC).", "Together these used 52 vCPU-minutes."]}}